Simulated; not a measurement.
{"formula": "Y3Au2Ga", "space_group": "P4/mmm", "property": "electric field gradients and quadrupole couplings", "method": {"name": "r²SCAN", "program": "dft", "known_error": "These runs use's own PAW data, which differ from the ground state's."}, "notes": ["The gradients are for atoms at rest. Vzz is the tensor's principal value of largest size. A coupling is the size of eQVzz/h, for the isotope's tabulated quadrupole moment Q (Stone, IAEA, INDC(NDS)-0833, 2021). A site's number counts its element's sites in the structure's order.", "Spin–orbit coupling is left out, which can move the gradients at and beside Au. In our tests it moved some heavy elements' by next to nothing, and Bi's in Bi₂Se₃ by over half."], "caution": "Some of these results are doubtful; see the notes after them.", "values": {"sites": {"Y1": {"Vzz_1e21_V_per_m2": -2.17, "asymmetry": 0.0}, "Y2": {"Vzz_1e21_V_per_m2": 0.41, "asymmetry": 0.0}, "Au": {"Vzz_1e21_V_per_m2": 1.71, "asymmetry": 0.0, "Vzz_axis": "along c", "isotope": "197Au", "quadrupole_coupling_size_MHz": 22.6, "highest_NQR_line_MHz": 11.3}, "Ga": {"Vzz_1e21_V_per_m2": -1.81, "asymmetry": 0.0, "isotope": "69Ga", "quadrupole_coupling_size_MHz": 7.49, "highest_NQR_line_MHz": 3.75}}}, "structure": {"cell": {"a": 3.577, "c": 10.77}, "sites": [["Y", "1a", 0, 0, 0], ["Y", "2g", 0, 0, 0.3337], ["Au", "2h", 0.5, 0.5, 0.1703], ["Ga", "1d", 0.5, 0.5, 0.5]], "relaxed_in": "r²SCAN", "starting_structure": "a calculated one from the Alexandria database"}, "ground_state": {"method": "r²SCAN", "program": "dft", "energy_above_hull_meV_per_atom": 61, "magnetic_order": "none"}, "notes_on_the_results": {"notes": ["At Au, a coarser mesh of k-points changes the gradient by 11%.", "By Löwdin's projections in the DFT code, Au's d orbitals hold 9.59 electrons, and dxy + dx²−y² − (dxz + dyz)/2 − dz² is 0.00, with z along the axis of Vzz. These counts move charge from anions to cations, so they compare only between sites with like neighbours, and to about 0.03 electron. A positive imbalance makes Vzz more positive, but uneven p orbitals, which aren't counted, often outweigh it.", "The gradient at Au is less sure than the known error says. Those of linear gold(I) were 11 to 38% too small, and those of square-planar gold(III) up to 1.9 mm/s off, most of all where the measured one is near zero.", "At Y1, Y2 and Ga, a coarser mesh of k-points may change the gradient by up to a quarter, or by 0.04 × 10²¹ V/m² where it is small."]}, "run_times": {"this_property": ["r²SCAN single point with electric field gradients (6 atoms, 2,890 k-points): 50 s on 4 vCPUs (Intel Xeon).", "r²SCAN single point with electric field gradients on a coarser k-mesh as a check (6 atoms, 1,296 k-points): 23 s on 4 vCPUs (Intel Xeon).", "r²SCAN single point (6 atoms, 600 k-points): 12 s on 4 vCPUs (AMD EPYC).", "Together these used 5.7 vCPU-minutes."]}}